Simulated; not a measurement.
{"formula": "ScAgZn4", "space_group": "P6/mmm", "property": "optical response and colour of a metal", "method": {"name": "r²SCAN", "program": "dft", "known_error": "In our tests on 21 metals, its reflectance near 633 nm missed the measured one by 4 percentage points in the median, but by 19 to 28 in copper, TiN and AuAl₂, and in an earlier test by 38 in VN."}, "notes": ["The spectrum is that of independent particles, without local fields or spin–orbit coupling. The free electrons' damping isn't calculated, but taken as 0.1 eV. The transitions between bands are smeared by 0.1 eV, and their lifetimes, which would smooth peaks and dips, are left out.", "A reflectance is a flat surface's at normal incidence, and the colour is that of its mirror reflection in daylight. They and ε are means over polarisations. The film is free-standing and has that mean ε, and the sunlight is AM1.5G. The sphere is far smaller than the wavelength, and a value for a range is a mean over photon energy. The dip is the lowest clear local minimum from 390 to 750 nm, and its place is only rough.", "The lowest plasmon is taken as the first energy at which ε₁ rises through zero with an ε₂ under 2, or under 5 if that zero is sharp. The strongest peak of energy loss can lie far higher."], "values": {"unscreened_plasma_energy_of_free_electrons_eV": 5.17, "least_unscreened_plasma_energy_over_polarisations_eV": 4.9, "polarisation_of_plasmon_and_onset": "along c", "lowest_plasmon_eV": 3.69, "interband_onset_eV": null, "width_of_clear_window_above_plasmon_eV": 0.0, "reflectance_percent": {"450 nm": 52, "550 nm": 54, "633 nm": 59, "650 nm": 60}, "permittivity_at_633_nm": {"ε1": -7.2, "ε2": 14}, "dip_in_reflectance": {"wavelength_nm": 500, "reflectance_percent": 49}, "interband_ε2": {"0.5 eV": 80, "0.75 eV": 79, "1 eV": 45, "1.25 eV": 30, "1.5 eV": 17, "2 eV": 13, "3 eV": 13, "5 eV": 6.0}, "plasmonic_quality_−ε1/ε2_at_633_nm": 0.52, "colour_CIELAB": {"L*": 78, "a*": 4, "b*": 2, "C*": 5}, "sunlight_absorbed_by_an_opaque_piece_percent": 34, "daylight_through_a_10_nm_film_percent": 34, "width_of_hyperbolic_range_eV": 0.0, "absorption_of_a_small_sphere_in_water_um2_per_um3": {"400 to 700 nm": 18, "700 to 1350 nm": 4.6}, "mean_interband_ε2_from_800_to_2500_nm": 51}, "structure": {"cell": {"a": 4.338, "c": 5.909}, "sites": [["Sc", "1a", 0, 0, 0], ["Ag", "1b", 0, 0, 0.5], ["Zn", "4h", "1/3", "2/3", 0.2565]], "relaxed_in": "r²SCAN", "starting_structure": "a calculated one from the Alexandria database"}, "ground_state": {"method": "r²SCAN", "program": "dft", "energy_above_hull_meV_per_atom": 23, "magnetic_order": "none"}, "notes_on_the_results": {"notes": ["The free electrons' plasma energy is 5.17 eV (4.9 across c and 5.7 along c). The plasmon is given for light polarised along c, where the crystal conducts best. With the transitions between bands, the lowest plasmon lies at 3.69 eV, where that polarisation's ε₁ rises through zero and ε₂, with the free electrons' part, is 4.2. With such a loss a zero counts only if its width is under a fifth of its energy, and this one's width is 0.62 eV. By axis, the lowest plasmons are: none under 8 eV (a zero at 2.27 eV is too damped) across c and 3.69 eV along c.", "Up to 8 eV, the mean ε₂ of the transitions between bands has local peaks of 102 at 0.6 eV, 15 at 3.4 eV and 2.6 at 7.7 eV. For light polarised along c, the ε₂ of the transitions between bands is already over 1 at 0.3 eV, the lowest energy that is looked at, so no onset is given. It is over 1 at the plasmon, so no clear window, in which it would stay under 1, opens there.", "At 633 nm, by axis, ε is −4.0 + 12i across c and −13 + 18i along c. Depending on the polarisation, it reflects 53% across c and 69% along c, a contrast of 16 points.", "Between 0.5 and 5 eV, a small sphere of it in water absorbs with its most prominent peak at 3.52 eV, where its cross-section for each volume is 41 μm² per μm³ and ε is −2.2 + 4.2i for the polarisation that absorbs most. By 5 eV that cross-section has risen further, to 75. The sphere's plasmon needs ε₁ near −3.5 and a small ε₂.", "From 2.28 eV to 3.40 eV, ε₁ is negative for one polarisation and positive for another, and that is the widest of several such stretches. But to count as hyperbolic it has to be larger in size than ε₂ in both, and no such range is 0.05 eV wide. Within that stretch it comes nearest at 2.55 eV, where ε is 6.0 + 12i across c and −10 + 8.3i along c."]}, "run_times": {"this_property": ["r²SCAN single point with independent-particle optics (6 atoms, 800 k-points, 76 bands, k·p interpolation between the k-points): 44 s on 4 vCPUs (AMD EPYC)."]}}